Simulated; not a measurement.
{"formula": "Ba3SiS5", "space_group": "Pnma", "property": "surface energy and band edges", "of": {"face": "(0 1 0)", "termination": "Ba, with S at 0.43 Å beneath it as cut"}, "method": {"name": "r²SCAN+rVV10 on a slab, with HSE06 for the band edges that are marked so", "program": "dft", "known_error": "In our tests on ten faces, ionisation energies were on average 0.4 eV off in HSE06 and 0.8 in r²SCAN, and up to 1.1 and 1.7 too low (MgO), and seven faces' affinities 0.3 and 0.4 eV off on average, and up to 0.9 and 1.2; the surface energy is untested."}, "notes": ["Those differ slightly, which adds to the error of any difference between the runs, and can by itself fail a check.", "The slab is bare and stoichiometric. A learned potential (PET-OMat) chose its cut and starting positions, from which r²SCAN+rVV10 relaxed it, with its middle held. A reconstruction may have been missed.", "The remaining notes are on the crystal's structure and ground state.", "The gap in r²SCAN+rVV10 is typically 20 to 30% too narrow, by our tests."], "values": {"surface_energy_J_per_m2": 0.59, "ionisation_energy_eV": 3.43, "electron_affinity_eV": 0.22, "ionisation_energy_hse06_eV": 3.79, "electron_affinity_hse06_eV": -0.03, "tensile_surface_stress_averaged_over_directions_N_per_m": 0.3, "outer_atoms_move_out_from_slab_middle_A": {"Ba": -0.41}}, "structure": {"cell": {"a": 11.941, "b": 9.478, "c": 8.545}, "sites": [["Ba", "4c", 0.0225, 0.25, 0.1128], ["Ba", "8d", 0.1815, 0.0193, 0.5763], ["Si", "4c", 0.4024, 0.25, 0.8062], ["S", "4c", 0.2266, 0.25, 0.8497], ["S", "4c", 0.2664, 0.25, 0.3178], ["S", "4c", 0.4946, 0.25, 0.0161], ["S", "8d", 0.0554, 0.5644, 0.1851]], "relaxed_in": "r²SCAN+rVV10", "starting_structure": "a measured one from the Crystallography Open Database", "slab": {"atoms": 108, "thickness_A": 28.4, "surface_cell": {"a": 8.54, "b": 11.94, "gamma": 90.0}}}, "ground_state": {"method": "r²SCAN+rVV10", "program": "dft", "energy_above_hull_meV_per_atom": 0, "magnetic_order": "none"}, "notes_on_the_results": {"notes": ["The cut breaks 15.7 Ba–S (3.07 to 3.39 Å) bonds per nm², besides 3.9 Ba–S (3.75 Å) contacts, for the two new faces together."]}, "run_times": {"this_property": ["The learned potential PET-OMat, first guess at the structure, which DFT may not use (36 atoms): 8 s on 4 vCPUs (Intel Xeon).", "The learned potential PET-OMat, screening and relaxations of candidate slabs, 3 runs (at most 128 atoms): from 63 s (1 face) to 9.3 min (12 faces) on 16 vCPUs (AMD EPYC), summing to 12 min.", "r²SCAN+rVV10 relaxation in a fixed cell, 6 runs (4 k-points, cell with vacuum): from 20 s (36 atoms, 4 steps) to 98 s (108 atoms, 6 steps) on 16 vCPUs (AMD EPYC), summing to 6.4 min.", "r²SCAN+rVV10 single point, 12 runs: from 11 s (36 atoms, 3×3×3 k-mesh) to 80 s (108 atoms, 4 k-points, cell with vacuum) on 16 vCPUs, summing to 6.8 min.", "r²SCAN+rVV10 single point with band energies, 3 runs (cell with vacuum): from 83 s (72 atoms, 9 k-points, bands at 14 k-points) to 2.9 min (108 atoms, 4 k-points, bands at 12 k-points) on 16 vCPUs (AMD EPYC), summing to 6.9 min.", "r²SCAN+rVV10 single point with band energies (36 atoms, 8 k-points, bands at 1 k-point): 29 s on 4 vCPUs (AMD EPYC).", "HSE06 single point (36 atoms, 8 k-points): 20 s on 32 vCPUs (AMD EPYC).", "HSE06 single point, 2 runs (72 atoms, cell with vacuum): 22 min (4 k-points) and 36 min (2 k-points) on 32 vCPUs (AMD EPYC).", "HSE06 single point (36 atoms, 4 k-points, cell with vacuum): 8.5 min on 16 vCPUs (AMD EPYC).", "Together these used 42 vCPU-hours.", "These runs were for 3 cuts of its faces together."]}}